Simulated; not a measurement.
{"formula": "C12H11IO4", "space_group": "P-1", "property": "band gap under pressure", "method": {"name": "r²SCAN+rVV10, from cells of slightly less and more volume with the shape and atoms relaxed, at 0 K", "program": "dft", "known_error": "In our tests of r²SCAN on nine mostly stiff crystals without moments, the gap's dE/d ln V was on average 1.0 eV from the measured one and its dE/dP 7 meV per GPa, though a soft crystal's error per GPa can be many times that."}, "notes": ["Its molecules, chains or layers are only weakly bound to one another, so the modulus, and any slope per GPa, is rough.", "The slopes leave out spin–orbit coupling, which can change them.", "The remaining notes are on the crystal's structure and ground state.", "In a crystal of molecules, the gap in r²SCAN+rVV10 was typically 35 to 45% narrower than by G₀W₀ in our tests."], "structure": {"cell": {"a": 6.798, "b": 9.494, "c": 9.815, "alpha": 109.33, "beta": 93.55, "gamma": 104.89}, "sites": [["C", "2i", 0.1315, 0.1146, 0.2632], ["C", "2i", 0.2243, 0.4916, 0.1523], ["C", "2i", 0.2123, 0.382, 0.4168], ["C", "2i", 0.2206, 0.3414, 0.5402], ["C", "2i", 0.2449, 0.5948, 0.308], ["C", "2i", 0.2435, 0.5397, 0.4282], ["C", "2i", 0.2331, 0.2655, 0.7899], ["C", "2i", 0.267, 0.7495, 0.3371], ["C", "2i", 0.2592, 0.4566, 0.6798], ["C", "2i", 0.2793, 0.6514, 0.5709], ["C", "2i", 0.2807, 0.858, 0.4803], ["C", "2i", 0.2918, 0.613, 0.6954], ["H", "2i", -0.0021, 0.077, 0.3129], ["H", "2i", 0.0725, 0.4048, 0.1158], ["H", "2i", 0.0993, 0.0513, 0.1455], ["H", "2i", 0.0843, 0.1921, 0.7232], ["H", "2i", 0.2, 0.2211, 0.5288], ["H", "2i", 0.2452, 0.5607, 0.0823], ["H", "2i", 0.2656, 0.0943, 0.3118], ["H", "2i", 0.2682, 0.7949, 0.2494], ["H", "2i", 0.2364, 0.2659, 0.9008], ["H", "2i", 0.3372, 0.4266, 0.1391], ["H", "2i", 0.3549, 0.2215, 0.7405], ["O", "2i", 0.171, 0.2753, 0.2807], ["O", "2i", 0.2754, 0.9921, 0.5152], ["O", "2i", 0.264, 0.4248, 0.8031], ["O", "2i", 0.3014, 0.8038, 0.594], ["I", "2i", 0.363, 0.7895, 0.9022]], "relaxed_in": "r²SCAN+rVV10", "starting_structure": "a measured one from the Crystallography Open Database"}, "values": {"gap_slope_with_pressure_meV_per_GPa": -146, "gap_slope_with_log_volume_eV": 1.57, "least_direct_gap_slope_with_log_volume_eV": 1.11, "hydrostatic_bulk_modulus_GPa": 10.8}, "ground_state": {"method": "r²SCAN+rVV10", "program": "dft", "energy_above_hull_meV_per_atom": 251, "band_gap_eV": 2.6, "band_gap_with_spin_orbit_eV": 2.58, "magnetic_order": "none"}, "notes_on_the_results": {"notes": ["With 2% less and more volume (steps of 0.02 in ln V), and the shape and atoms relaxed, the pressure changes by +0.23 and −0.20 GPa, which is a bulk modulus of 10.8 GPa. Each 1% of volume changes a by 0.50%, b by 0.17% and c by 0.30%, and the angles too.", "The r²SCAN+rVV10 gap changes by −32 meV when squeezed and by +31 meV when stretched, so dE/d ln V is 1.57 eV and dE/dP is −145.6 meV per GPa.", "The least direct gap changes by −23 meV when squeezed and by +21 meV when stretched, so its dE/d ln V is 1.11 eV and its dE/dP is −103.2 meV per GPa.", "The remaining notes are on the crystal's structure and ground state.", "Its volume ends 7% smaller than in the measured structure from which it began. The calculation leaves out thermal and zero-point expansion."]}, "run_times": {"this_property": ["r²SCAN+rVV10 relaxation in a fixed cell, 11 runs (56 atoms, 80 k-points): from 57 s (1 step) to 3.6 min (11 steps) on 16 vCPUs (Intel Xeon), summing to 22 min.", "r²SCAN+rVV10 single point with band energies, 3 runs (56 atoms, 24 k-points, bands at 80 k-points): 29 to 33 s each on 16 vCPUs (Intel Xeon), summing to 94 s.", "Together these used 6.3 vCPU-hours."]}}